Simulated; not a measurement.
{"formula": "La6P2NTe3", "space_group": "C2/m", "property": "relaxed structure and formation energy", "method": {"name": "r²SCAN+rVV10", "program": "dft"}, "notes": ["A learned potential took the relaxation's first steps, and DFT finished it. No distortion of lower symmetry was looked for, except any that an order of spins or orbitals brings, so the crystal may be unstable against one.", "The values with spin–orbit coupling rest on a further run, with no atom moved. All the others leave it out.", "The hull is built from a list of measured and predicted phases of these elements, in the same method. Most of those were relaxed by a learned potential and then loosely by DFT, which in a few left the potential's cell as it was.", "The states at the Fermi level are averaged over about 0.1 eV.", "A label such as La1 counts that element's sites, in the structure's order.", "Our list of phases has no other structure of this formula, so none was compared."], "structure": {"cell": {"a": 7.353, "b": 12.695, "c": 7.764, "beta": 108.44}, "sites": [["La", "4i", 0.2437, 0, 0.7884], ["La", "8j", 0.2235, 0.1556, 0.204], ["P", "4g", 0, 0.3343, 0], ["N", "2a", 0, 0, 0], ["Te", "2d", 0, 0.5, 0.5], ["Te", "4h", 0, 0.1745, 0.5]], "relaxed_in": "r²SCAN+rVV10", "before_relaxation": {"source": "a calculated one from the Alexandria database", "space_group": "C2/m", "cell": {"a": 7.363, "b": 12.712, "c": 7.798, "beta": 108.37}, "sites": [["La", "4i", 0.244, 0, 0.7891], ["La", "8j", 0.2233, 0.1558, 0.2034], ["P", "4g", 0, 0.3344, 0], ["N", "2a", 0, 0, 0], ["Te", "2d", 0, 0.5, 0.5], ["Te", "4h", 0, 0.1743, 0.5]]}}, "values": {"formation_energy_eV_per_atom": -1.791, "energy_above_hull_meV_per_atom": 70, "cohesive_energy_eV_per_atom": 5.52, "band_gap_eV": 0.0, "states_at_fermi_level_per_eV_per_atom": 0.47, "unenhanced_sommerfeld_coefficient_mJ_per_K2_per_mol_of_atoms": 1.1, "density_g_per_cm3": 6.24, "volume_Å3_per_atom": 28.65, "magnetic_order": "none", "formation_energy_with_spin_orbit_eV_per_atom": -1.789, "band_gap_with_spin_orbit_eV": 0.0, "states_at_fermi_level_with_spin_orbit_per_eV_per_atom": 0.47, "dimensions_of_bonding": 3, "is_polar": false, "nearest_neighbours_Å": {"La–N": 2.73, "La–P": 2.95, "La–Te": 3.22}, "neighbours": {"La1": "1 N at 2.79 Å, 2 P at 2.95 Å, 3 Te (2 at 3.25 and 1 at 3.35 Å) and 4 La (2 at 3.83 and 2 at 3.98 Å) [LaNP₂Te₃ octahedron, angles 81 to 95°]", "La2": "1 N at 2.73 Å, 2 P at 2.95 Å, 3 Te (1 at 3.22, 1 at 3.23 and 1 at 3.33 Å) and 5 La at 3.78 to 4.09 Å [LaNP₂Te₃ octahedron, angles 78 to 97°]", "P": "6 La at 2.95 Å", "N": "6 La (4 at 2.73 and 2 at 2.79 Å)", "Te1": "6 La (4 at 3.22 and 2 at 3.35 Å)", "Te2": "6 La (2 at 3.23, 2 at 3.25 and 2 at 3.33 Å)"}, "lowest_mixture_of_other_formulas": [{"formula": "La2PTe", "space_group": "R-3m", "share_of_atoms": 0.667, "formation_energy_eV_per_atom": -1.913, "structure_is_from": "Alexandria"}, {"formula": "La2NTe", "space_group": "P4/nmm", "share_of_atoms": 0.333, "formation_energy_eV_per_atom": -1.756, "structure_is_by_analogy": true}], "energy_above_that_mixture_meV_per_atom": 70}, "notes_on_the_results": {"notes": ["Through its 2 P, 1 N and 3 Te, each La shares edges with 12 La, and corners with 6 La (La–N/P/Te–La 171 to 180°).", "The formation energy is relative to double hcp La, black P (measured enthalpies usually start from red P or else from white P, which lies higher), N₂ molecules and trigonal Te.", "No lower state came from starting with parallel spins."], "on_the_method": {"known_error": "On compounds with a large volume per atom in our tests, it missed measured formation enthalpies by 0.06 eV per atom and volumes by 1.7% on average. Its competing phases and elements may have used any of our builds. Put on one zero, their energies agreed within 0.13 meV per atom in nine of ten, but about one magnetic run in fifty ended in another state."}}, "run_times": {"relaxation_and_ground_state": ["The learned potential PET-MAD, first guess at the structure, which DFT may not use (12 atoms): 18 s on 4 vCPUs (AMD EPYC).", "r²SCAN+rVV10 single point (12 atoms, 3×3×3 k-mesh, spin-polarised): 30 s on 4 vCPUs (AMD EPYC).", "r²SCAN+rVV10 single point, 4 runs (12 atoms): from 7 s (100 k-points, light settings) to 23 s (100 k-points, spin-polarised, light settings) on 16 vCPUs, summing to 60 s.", "r²SCAN+rVV10 relaxation (12 atoms, 5×5×5 k-mesh, 4 steps): 21 s on 16 vCPUs (AMD EPYC).", "r²SCAN+rVV10 single point with band energies (12 atoms, 135 k-points, bands at 215 k-points): 24 s on 16 vCPUs (AMD EPYC).", "r²SCAN+rVV10 single point with density of states (12 atoms, 63 k-points, 504-point k-mesh for the density of states): 20 s on 16 vCPUs (AMD EPYC).", "r²SCAN+rVV10+SOC single point with density of states (12 atoms, 63 k-points, 504-point k-mesh for the density of states): 84 s on 16 vCPUs (AMD EPYC).", "Together these used 59 vCPU-minutes."]}}